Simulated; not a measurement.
{"material": "amorphous P₀.₈La₀.₂O₂.₃ on monolayer MoS₂", "family": "amorphous insulators on monolayer channels", "design": {"channel": "MoS2", "host": "P", "guest": "La", "share": 0.2, "nitrogen": 0}, "what": "one periodic stack of amorphous P₀.₈La₀.₂O₂.₃ and monolayer MoS₂, with two interfaces", "formula": "La7Mo12H8O87P29S24", "method": "A stack is periodic, with one perfect trigonal prismatic sheet of 12 formula units between the two faces of a film of the insulator. The film was melted and quenched alone by the learned potential PET-MAD, with every mass set to 25 u, and four hydrogens on each face, which extra anions balance (two H₂O in an oxide). Restraints kept it within 21 Å, the anions apart, and each hydrogen on an anion near its face. That potential, with D3's dispersion, laid the sheet on the film and set the stack's height. Then r²SCAN+rVV10 relaxed its atoms for up to about eight steps at Γ, and r²SCAN at one other k-point lined up the sheet and the film's middle by the potentials at their atoms. The insulator's edges are medians over 6 cells of the glass alone, which PET-MAD quenched and r²SCAN relaxed. They are from PBE0 with 1/ε∞ of exact exchange, in one snapshot of PET-MAD's zero-point and 300 K vibrations. The sheet is cut from the 2H crystal, as r²SCAN+rVV10 relaxes that. Its edges are the free sheet's in HSE06, each moved as spin–orbit coupling moves r²SCAN's. The code is our DFT code, but for the crystal, the spin–orbit shifts and the glass's ε∞, which are VASP's.", "check_against_measurements": {"summary": "This method failed its check, against 20 barriers for holes by photoemission on MoS₂ and WS₂ of one or more layers. A change of insulator was 1.31 eV off (root mean square), where 0.5 was allowed and predicting no change gives 1.28. The values were 1.0 eV off, and the worst, one each of TiO₂ and ZnO, 2.5 eV. Three changes of channel on silica were 0.95 eV off, against 0.57. Six conduction edges by internal photoemission were from 0.4 eV too low to 1.4 eV too high. These figures are from before hydrogen was tethered to the anions in the melt. The channel's gap, which the barrier for electrons subtracts, is unchecked, as are the density, the permittivity and the bonds.", "properties": {}}, "caveats": ["The barriers rest on the dipoles of the film's faces, which the potential and the assumed amount of hydrogen set, and the standard errors leave that out. The potential feels no long-range field, and nothing keeps a film unpolarised. So a stack's barriers are for the film's middle, between faces whose own can differ by 2 eV. An insulator that is grown on a sheet may meet it quite differently, and its screening of the sheet's gap isn't included.", "A stack has a gap if r²SCAN gives it over 0.3 eV at its one k-point. The others are averaged in, and the mean is unsound if they are the majority.", "By our own rule, a cell is partly crystallised if its cations' strongest Bragg peak is over half a perfect crystal's. Glassy ones have 0.15 to 0.4 of it, and some lie between.", "The hybrid's gaps of these glasses can miss those of real films by about 2 eV either way. Silica's is 9.9 eV against a measured 8.9 (Afanas'ev and Stesmans, 2000).", "The quick quench leaves defects in some films, such as molecules of water, or silicon with under four anions."], "this_stack": {"electron_barrier_ev": 3.852, "hole_barrier_ev": 3.091, "r2scan_gap_at_one_k_point_ev": 0.026}, "mean_of_all_stacks": {"electron_barrier_ev": 3.267, "hole_barrier_ev": 3.674, "percent_with_a_gap": 68.75}, "partly_crystallised": false, "strongest_bragg_peak_of_the_cations": 0.223, "closest_pair_across_without_hydrogen": {"atoms": "S–O", "angstrom": 3.05}, "hydrogens_on_no_anion": 0, "oxygens_with_two_or_more_hydrogens": 1, "quench_ps": 15.3, "structure_from_learned_potential": {"lattice_angstrom": [[11.0, 0.0, 0.0], [-5.5, 9.526, 0.0], [0.0, 0.0, 26.043]], "sites_fractional": [["Mo", 0.1724, 0.6774, 0.0538], ["S", 0.8395, 0.3452, 0.9924], ["S", 0.8408, 0.346, 0.1113], ["Mo", 0.3398, 0.0119, 0.0537], ["S", 0.0072, 0.6792, 0.9936], ["S", 0.0051, 0.6774, 0.1132], ["Mo", 0.1735, 0.1784, 0.0526], ["S", 0.8399, 0.8441, 0.993], ["S", 0.8372, 0.8443, 0.1121], ["Mo", 0.3394, 0.5108, 0.0525], ["S", 0.0071, 0.1777, 0.9925], ["S", 0.0069, 0.1782, 0.1116], ["Mo", 0.505, 0.8438, 0.0529], ["S", 0.1737, 0.5128, 0.9929], ["S", 0.1729, 0.5097, 0.1125], ["Mo", 0.5055, 0.345, 0.0529], ["S", 0.1733, 0.0109, 0.9937], ["S", 0.1728, 0.0126, 0.1131], ["Mo", 0.6719, 0.6774, 0.0524], ["S", 0.3397, 0.3449, 0.9929], ["S", 0.3389, 0.345, 0.1124], ["Mo", 0.8404, 0.0113, 0.0525], ["S", 0.5058, 0.6778, 0.9929], ["S", 0.5056, 0.6776, 0.1123], ["Mo", 0.6726, 0.1792, 0.0525], ["S", 0.3375, 0.8443, 0.9944], ["S", 0.3399, 0.8448, 0.1135], ["Mo", 0.8396, 0.512, 0.0523], ["S", 0.505, 0.1788, 0.9936], ["S", 0.5074, 0.1797, 0.1129], ["Mo", 0.0058, 0.8444, 0.0533], ["S", 0.6721, 0.5111, 0.9928], ["S", 0.6728, 0.512, 0.1123], ["Mo", 0.007, 0.3448, 0.052], ["S", 0.6735, 0.0113, 0.9936], ["S", 0.6727, 0.012, 0.1118], ["O", 0.9287, 0.8292, 0.6425], ["P", 0.529, 0.5164, 0.6726], ["O", 0.0644, 0.8403, 0.721], ["La", 0.7246, 0.7793, 0.5778], ["O", 0.0258, 0.4578, 0.808], ["O", 0.0338, 0.211, 0.4951], ["O", 0.2664, 0.5364, 0.335], ["O", 0.5119, 0.5102, 0.7286], ["O", 0.105, 0.7484, 0.6381], ["P", 0.4594, 0.337, 0.3604], ["O", 0.2401, 0.0146, 0.6346], ["P", 0.4144, 0.8688, 0.3194], ["O", 0.1453, 0.8733, 0.5549], ["La", 0.2869, 0.3361, 0.485], ["O", 0.3403, 0.7492, 0.8752], ["P", 0.3959, 0.3847, 0.6025], ["O", 0.0486, 0.4856, 0.4497], ["O", 0.4791, 0.942, 0.809], ["O", 0.3402, 0.8643, 0.5962], ["O", 0.8865, 0.6964, 0.5423], ["O", 0.3965, 0.503, 0.6393], ["O", 0.9982, 0.3248, 0.2138], ["O", 0.0573, 0.8107, 0.4686], ["P", 0.5946, 0.6721, 0.4438], ["P", 0.7474, 0.5525, 0.3874], ["O", 0.5324, 0.6853, 0.8126], ["O", 0.8535, 0.6537, 0.3508], ["O", 0.8933, 0.4249, 0.6355], ["O", 0.9822, 0.2589, 0.6207], ["O", 0.7438, 0.2434, 0.2194], ["O", 0.6047, 0.7846, 0.3992], ["P", 0.8939, 0.4657, 0.6927], ["O", 0.8872, 0.6036, 0.6858], ["O", 0.7766, 0.3638, 0.7239], ["O", 0.77, 0.9723, 0.6423], ["O", 0.4973, 0.3683, 0.6441], ["O", 0.7201, 0.6493, 0.4274], ["O", 0.4785, 0.1192, 0.2401], ["P", 0.9294, 0.0603, 0.5093], ["P", 0.2277, 0.3952, 0.3514], ["O", 0.606, 0.0148, 0.4222], ["O", 0.4219, 0.2785, 0.4124], ["O", 0.0977, 0.9597, 0.3935], ["O", 0.5305, 0.9521, 0.6596], ["P", 0.3929, 0.9048, 0.8572], ["P", 0.2155, 0.8863, 0.6081], ["O", 0.7293, 0.1024, 0.7149], ["La", 0.0313, 0.8701, 0.3093], ["O", 0.0706, 0.6282, 0.5259], ["P", 0.2055, 0.3304, 0.7625], ["O", 0.1997, 0.2833, 0.709], ["O", 0.0443, 0.5024, 0.7124], ["O", 0.8972, 0.5882, 0.7939], ["O", 0.2136, 0.4977, 0.5181], ["O", 0.2824, 0.7192, 0.4659], ["O", 0.2038, 0.0798, 0.4794], ["P", 0.1313, 0.5508, 0.7658], ["O", 0.1944, 0.3428, 0.4054], ["O", 0.9867, 0.0062, 0.8343], ["O", 0.0204, 0.6221, 0.8762], ["O", 0.2322, 0.4876, 0.7623], ["O", 0.9477, 0.0351, 0.7395], ["O", 0.7802, 0.756, 0.7884], ["O", 0.2493, 0.0902, 0.2826], ["O", 0.4729, 0.4472, 0.5531], ["O", 0.6317, 0.7441, 0.494], ["P", 0.9444, 0.1614, 0.3324], ["P", 0.0866, 0.9648, 0.4503], ["O", 0.1394, 0.5836, 0.2269], ["O", 0.3521, 0.3634, 0.3312], ["O", 0.3279, 0.34, 0.7957], ["P", 0.8714, 0.289, 0.603], ["O", 0.8198, 0.0898, 0.8121], ["O", 0.9229, 0.0191, 0.3215], ["P", 0.3941, 0.1137, 0.2848], ["P", 0.994, 0.7634, 0.6738], ["O", 0.1997, 0.702, 0.7739], ["P", 0.9439, 0.0772, 0.7943], ["La", 0.8501, 0.275, 0.4568], ["O", 0.3801, 0.9885, 0.3242], ["O", 0.5006, 0.0069, 0.9003], ["O", 0.1005, 0.2761, 0.3176], ["O", 0.9458, 0.9054, 0.2256], ["P", 0.6433, 0.6337, 0.8049], ["P", 0.3485, 0.2043, 0.8065], ["O", 0.9556, 0.0068, 0.5601], ["O", 0.51, 0.778, 0.5933], ["O", 0.7643, 0.4444, 0.4155], ["O", 0.7216, 0.1685, 0.6226], ["P", 0.1697, 0.7117, 0.2558], ["O", 0.4961, 0.2452, 0.7925], ["P", 0.5543, 0.8909, 0.3897], ["O", 0.5791, 0.9277, 0.3271], ["O", 0.9011, 0.1861, 0.384], ["P", 0.0291, 0.7409, 0.523], ["O", 0.2706, 0.9305, 0.8605], ["O", 0.8561, 0.3218, 0.5492], ["P", 0.8567, 0.2023, 0.2321], ["O", 0.3565, 0.7835, 0.2715], ["P", 0.9258, 0.5143, 0.8374], ["O", 0.6014, 0.4803, 0.3554], ["O", 0.3867, 0.8063, 0.3759], ["O", 0.4576, 0.5437, 0.4364], ["O", 0.4903, 0.2453, 0.3212], ["O", 0.0717, 0.2468, 0.795], ["O", 0.8032, 0.3758, 0.8538], ["O", 0.2343, 0.0802, 0.7795], ["O", 0.784, 0.0387, 0.5049], ["La", 0.0493, 0.0934, 0.652], ["P", 0.425, 0.8046, 0.6314], ["La", 0.6756, 0.1836, 0.7924], ["O", 0.3297, 0.1976, 0.8669], ["O", 0.8569, 0.2013, 0.2935], ["O", 0.8323, 0.0666, 0.2114], ["La", 0.0488, 0.8387, 0.8102], ["O", 0.1153, 0.7038, 0.3097], ["P", 0.1706, 0.583, 0.485], ["O", 0.3303, 0.705, 0.6693], ["O", 0.2531, 0.2604, 0.5946], ["O", 0.1651, 0.8291, 0.2276], ["O", 0.6607, 0.6338, 0.6503], ["P", 0.6943, 0.0446, 0.6623], ["O", 0.9433, 0.9597, 0.4656], ["H", 0.0169, 0.9255, 0.2001], ["H", 0.908, 0.9701, 0.2207], ["H", 0.6428, 0.1856, 0.2299], ["H", 0.046, 0.4282, 0.2248], ["H", 0.3087, 0.1037, 0.8779], ["H", 0.5579, 0.7785, 0.8004], ["H", 0.5761, 0.9885, 0.9077], ["H", 0.2382, 0.6981, 0.8799]]}, "structure_after_r2scan": {"lattice_angstrom": [[11.0, 0.0, 0.0], [-5.5, 9.526, 0.0], [0.0, 0.0, 26.043]], "sites_fractional": [["Mo", 0.1838, 0.6938, 0.0517], ["S", 0.8518, 0.3621, 0.9907], ["S", 0.8524, 0.3621, 0.1101], ["Mo", 0.3517, 0.0279, 0.0515], ["S", 0.0185, 0.6954, 0.9916], ["S", 0.017, 0.6939, 0.1114], ["Mo", 0.1843, 0.1943, 0.0505], ["S", 0.8516, 0.8607, 0.9908], ["S", 0.8495, 0.8611, 0.1101], ["Mo", 0.3511, 0.5279, 0.0507], ["S", 0.0183, 0.1946, 0.9903], ["S", 0.0178, 0.194, 0.1098], ["Mo", 0.5171, 0.8612, 0.0509], ["S", 0.1847, 0.5287, 0.991], ["S", 0.1843, 0.5263, 0.1107], ["Mo", 0.5176, 0.3613, 0.0508], ["S", 0.1847, 0.027, 0.9913], ["S", 0.1846, 0.0284, 0.111], ["Mo", 0.6839, 0.6941, 0.0505], ["S", 0.3512, 0.3614, 0.9909], ["S", 0.3508, 0.3611, 0.1105], ["Mo", 0.8518, 0.028, 0.0504], ["S", 0.5173, 0.6947, 0.9908], ["S", 0.5177, 0.6945, 0.1105], ["Mo", 0.6849, 0.1954, 0.0506], ["S", 0.3492, 0.8604, 0.9921], ["S", 0.3512, 0.8609, 0.1115], ["Mo", 0.8517, 0.5283, 0.0507], ["S", 0.5173, 0.1946, 0.9913], ["S", 0.519, 0.1955, 0.1109], ["Mo", 0.0174, 0.8609, 0.0513], ["S", 0.6844, 0.5276, 0.9908], ["S", 0.6845, 0.5281, 0.1104], ["Mo", 0.0182, 0.3613, 0.0504], ["S", 0.685, 0.0279, 0.9913], ["S", 0.6847, 0.0284, 0.11], ["O", 0.9284, 0.8404, 0.6451], ["P", 0.529, 0.526, 0.6678], ["O", 0.0644, 0.8468, 0.7235], ["La", 0.7298, 0.8026, 0.5752], ["O", 0.9829, 0.4414, 0.802], ["O", 0.0228, 0.2108, 0.4936], ["O", 0.2259, 0.4826, 0.318], ["O", 0.5109, 0.5211, 0.7264], ["O", 0.1062, 0.759, 0.6401], ["P", 0.4553, 0.321, 0.3621], ["O", 0.2359, 0.0252, 0.6356], ["P", 0.412, 0.8465, 0.3206], ["O", 0.1556, 0.8775, 0.5555], ["La", 0.2801, 0.3365, 0.482], ["O", 0.3584, 0.756, 0.8725], ["P", 0.3875, 0.3867, 0.6018], ["O", 0.0367, 0.481, 0.4521], ["O", 0.4842, 0.9438, 0.8037], ["O", 0.3497, 0.8838, 0.6031], ["O", 0.8908, 0.709, 0.5478], ["O", 0.3947, 0.5117, 0.6383], ["O", 0.0088, 0.3113, 0.2164], ["O", 0.0538, 0.811, 0.471], ["P", 0.5971, 0.6617, 0.4431], ["P", 0.7417, 0.5348, 0.3865], ["O", 0.5097, 0.6712, 0.799], ["O", 0.8476, 0.6405, 0.3514], ["O", 0.8696, 0.4225, 0.6341], ["O", 0.9713, 0.2659, 0.6185], ["O", 0.7538, 0.2319, 0.2206], ["O", 0.6238, 0.7781, 0.3974], ["P", 0.8807, 0.4682, 0.6909], ["O", 0.8878, 0.6134, 0.6861], ["O", 0.7641, 0.3812, 0.7255], ["O", 0.773, 0.9828, 0.6447], ["O", 0.4928, 0.375, 0.645], ["O", 0.713, 0.6218, 0.4303], ["O", 0.4816, 0.0979, 0.2465], ["P", 0.9311, 0.0611, 0.5121], ["P", 0.2126, 0.3612, 0.3454], ["O", 0.6082, 0.9978, 0.4214], ["O", 0.4201, 0.2753, 0.4157], ["O", 0.0895, 0.956, 0.3948], ["O", 0.5353, 0.9551, 0.6687], ["P", 0.4071, 0.9102, 0.8542], ["P", 0.2181, 0.8973, 0.6108], ["O", 0.7462, 0.1327, 0.7136], ["La", 0.0287, 0.8551, 0.3107], ["O", 0.062, 0.6268, 0.5283], ["P", 0.1968, 0.3301, 0.767], ["O", 0.1951, 0.2886, 0.713], ["O", 0.0308, 0.4952, 0.7093], ["O", 0.8845, 0.605, 0.8172], ["O", 0.2105, 0.5038, 0.519], ["O", 0.2657, 0.7184, 0.4658], ["O", 0.1982, 0.0807, 0.4801], ["P", 0.1037, 0.5386, 0.7653], ["O", 0.1929, 0.3424, 0.4022], ["O", 0.9664, 0.9854, 0.8325], ["O", 0.0397, 0.5916, 0.8841], ["O", 0.2102, 0.482, 0.7674], ["O", 0.9419, 0.0415, 0.7396], ["O", 0.7508, 0.7403, 0.7579], ["O", 0.2505, 0.073, 0.2863], ["O", 0.4645, 0.4433, 0.5526], ["O", 0.6342, 0.7342, 0.4932], ["P", 0.9304, 0.1241, 0.3344], ["P", 0.0813, 0.9635, 0.4515], ["O", 0.127, 0.5719, 0.2247], ["O", 0.3487, 0.3431, 0.3305], ["O", 0.3295, 0.3536, 0.7979], ["P", 0.8566, 0.2896, 0.6004], ["O", 0.8132, 0.0882, 0.8137], ["O", 0.8871, 0.9748, 0.324], ["P", 0.3931, 0.0917, 0.2898], ["P", 0.9942, 0.774, 0.6755], ["O", 0.1704, 0.6892, 0.7756], ["P", 0.9345, 0.0718, 0.7954], ["La", 0.8379, 0.2642, 0.4538], ["O", 0.3727, 0.962, 0.3287], ["O", 0.523, 0.0162, 0.8944], ["O", 0.093, 0.2137, 0.3212], ["O", 0.9496, 0.892, 0.2261], ["P", 0.6144, 0.625, 0.7767], ["P", 0.352, 0.2186, 0.8099], ["O", 0.9732, 0.019, 0.5621], ["O", 0.512, 0.7891, 0.5981], ["O", 0.7587, 0.4229, 0.4119], ["O", 0.7082, 0.1644, 0.62], ["P", 0.1602, 0.6928, 0.2583], ["O", 0.4993, 0.2602, 0.7953], ["P", 0.5631, 0.8765, 0.3881], ["O", 0.5794, 0.9139, 0.3258], ["O", 0.896, 0.1619, 0.3855], ["P", 0.0295, 0.7467, 0.5263], ["O", 0.2858, 0.937, 0.86], ["O", 0.8403, 0.3201, 0.5463], ["P", 0.8656, 0.1887, 0.233], ["O", 0.3493, 0.7602, 0.2734], ["P", 0.9192, 0.509, 0.8483], ["O", 0.5961, 0.4649, 0.3545], ["O", 0.3942, 0.7789, 0.3761], ["O", 0.4535, 0.5436, 0.4348], ["O", 0.4863, 0.2203, 0.3283], ["O", 0.0696, 0.2387, 0.8016], ["O", 0.7935, 0.3703, 0.8631], ["O", 0.2363, 0.0944, 0.7834], ["O", 0.7795, 0.0238, 0.5149], ["La", 0.0438, 0.1029, 0.6533], ["P", 0.4275, 0.8145, 0.6368], ["La", 0.6804, 0.1958, 0.7942], ["O", 0.3337, 0.2123, 0.8703], ["O", 0.8607, 0.1821, 0.2945], ["O", 0.8404, 0.0544, 0.2105], ["La", 0.0677, 0.8478, 0.8125], ["O", 0.1059, 0.6784, 0.3125], ["P", 0.1568, 0.5818, 0.4868], ["O", 0.3291, 0.7111, 0.673], ["O", 0.2433, 0.2659, 0.597], ["O", 0.161, 0.8176, 0.2337], ["O", 0.6622, 0.6435, 0.649], ["P", 0.6978, 0.0565, 0.6641], ["O", 0.9381, 0.9574, 0.4683], ["H", 0.0234, 0.9117, 0.2017], ["H", 0.9118, 0.9564, 0.2199], ["H", 0.6556, 0.1748, 0.2331], ["H", 0.0494, 0.4152, 0.2257], ["H", 0.3257, 0.125, 0.8829], ["H", 0.532, 0.7685, 0.7938], ["H", 0.5979, 0.9959, 0.9009], ["H", 0.2566, 0.6987, 0.8788]]}, "definitions": "The barrier for holes is the channel's valence edge less the insulator's, and that for electrons is the insulator's conduction edge less the channel's. By our own rule, the glass's valence edge passes over one filled level for every 20 anions, which in oxides usually puts it 0.2 to 0.7 eV under the highest, and with nitrogen can put it further. Its conduction edge passes over up to as many empty levels that are spread over fewer than ten atoms.", "run_times": ["r²SCAN and HSE06 on the channel in our DFT code, 2 runs (3 to 12 atoms): 8 to 30 s each on 16 vCPUs (AMD EPYC, Intel Xeon).", "melt, quench and vibrations of the glass with PET-MAD, 6 runs (99 atoms): 812 to 2,364 s each on 4 vCPUs (AMD EPYC, Intel Xeon).", "r²SCAN relaxation of the glass in our DFT code, 6 runs (99 atoms): 220 to 445 s each on 16 vCPUs (AMD EPYC).", "levels of the glass in our DFT code, once with HSE06 and twice with dielectric-dependent PBE0, 6 runs (99 atoms): 234 to 857 s each on 16 vCPUs (AMD EPYC, Intel Xeon).", "melt and quench of the film with PET-MAD, 16 runs (131 atoms): 2,027 to 2,880 s each on 4 vCPUs (AMD EPYC).", "relaxation of the sheet on the film with PET-MAD and D3, 16 runs (167 atoms): 329 to 934 s each on 4 vCPUs (AMD EPYC).", "r²SCAN+rVV10 relaxation of the stack in our DFT code, 16 runs (167 atoms): 73 to 300 s each on 16 vCPUs (AMD EPYC, Intel Xeon)."]}